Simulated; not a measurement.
{"material": "amorphous SiO₂/largely crystalline HfO₂ with an oxide layer of 50% Hg and 50% Sc", "family": "dipole layers between amorphous silica and largely crystalline hafnia", "design": {"dopant": "Sc", "codopant": "Hg", "share": 50}, "added_cations_1e14_per_cm2": {"Hg": 3.63, "Sc": 3.63}, "method": "Learned potentials made this structure. NEP89 quenched the two films, and PET-MAD relaxed them, and then, with every mass set to 25 u, melted the middle of the stack at 5000 K, held it at 3200 K for 4.5 ps, cooled it to 1400 K in 9 ps and then to 100 K, and relaxed it. r²SCAN at 500 eV (PAW, Γ point, dipole correction) then relaxed it for up to 12 steps, towards 0.12 eV/Å. Atoms tagged 0 stayed where the potentials put them, and those tagged 2 moved as one body. The undoped stacks' and crystalline oxides' values were calculated beforehand in the DFT code, with the same PAW files. A threshold shift is the vacuum step of a blank, which is the same stack with a layer of HfO₂, less this stack's.", "check_against_measurements": "This method missed its check: for six elements, differences between mean shifts were 0.32 V off, where 0.25 was allowed and predicting no change gives 0.44. That supports a large change's direction, and not its size. The other quantities are unchecked. No measured shift was compared for Hg. Measured with Sc alone, in other stacks: −0.05 V for a whole film of its oxide, with fixed charge taken out (Adachi et al., ECS Transactions 11(4), 157, 2007).", "limits": "There is no silicon channel, gate metal or fixed charge, and the layer was put at the interface by hand. The potentials have no explicit long-range electrostatics. PET-MAD's energies favour large dipoles more than r²SCAN's do, so it probably exaggerates differences between layers. The slab's free faces can set its gap. The melt's height is fixed by an assumed volume for each oxide, which the added thickness mostly repeats.", "note": "This is one small glass. Its step scatters from glass to glass by 0.6 to 1.2 V, depending on the layer, so only the mean of many is a prediction. A state's shares are as the DFT code divides it among the atoms, and another division would give other shares.", "zero_of_the_shifts": "The blank only adds HfO₂ to HfO₂, which should shift nothing, yet its vacuum step lies 0.26 ± 0.05 V from that of the stack with no layer, for an unknown cause. So the zero of these shifts is unsure by about that much, and those from the blank were mostly more negative than the measured ones.", "left_out_of_the_mean_because": "the gap was under 0.2 eV", "r2SCAN": {"vacuum_step_hafnia_less_silica_eV": -0.772, "slab_gap_eV": 0.01, "highest_filled_state_shares": {"O": 0.65, "Si": 0.01, "Hf": 0.04, "Hg": 0.3, "Sc": 0.01}, "lowest_empty_state_shares": {"O": 0.72, "Si": 0.01, "Hf": 0.04, "Hg": 0.23, "Sc": 0.01}, "threshold_shift_V": -0.868, "largest_force_left_eV_per_angstrom": 0.229, "dopants": {"Hg": {"effective_coordination_number": 2.63, "oxygen_bond_angstrom": 2.22, "share_of_its_oxygens_on_Si": 0.56, "share_of_its_oxygens_on_Hf": 0.33}, "Sc": {"effective_coordination_number": 5.03, "oxygen_bond_angstrom": 2.097, "share_of_its_oxygens_on_Si": 0.39, "share_of_its_oxygens_on_Hf": 0.61}}, "Si_O_Si_bridges": 43, "oxygens_on_one_Si": 10, "O_O_bonds": 0}, "structure_from_the_learned_potentials": {"cell_angstrom": [10.5, 10.5, 29.0], "elements": "O O Si O Si O Si O O O O Si O Si O O Si O O O O O O Si O O O O Si O O O Si Si Si O O Si O O Si O Si O O Si Si O O Si O Si Si O Si Si O O O O O O O O O O O Si O O Si Si O O Hf Hf O O O Hf Hf O O O O Hf Hf O Hf O Hf Hf O O O O O O O Hf Hf O O O O O O O O O Hf Hf O O O Hf Hf O O Hf O Hf O O O O Hf O Hf Hf O Hf Hf O O O O O Hf O Hf O O O O O Hg O O Sc O O Hg Hg O Hg Sc O Sc O O Sc", "tags": "000011001110110101010000001100001000010110110011101011110100011001001010111221221112122122212111212211112111122112121222212221112221122212121221111111111111111111", "positions_angstrom": [[2.664, 7.051, 7.488], [5.564, 3.476, 7.96], [6.219, 0.589, 6.99], [2.446, 10.055, 8.9], [5.96, 4.883, 10.881], [9.739, 0.076, 9.361], [6.163, 3.412, 6.459], [1.375, 8.033, 5.455], [7.592, 8.769, 17.573], [6.634, 6.04, 9.908], [0.141, 7.143, 12.386], [8.824, 4.387, 7.277], [5.093, 5.84, 11.868], [6.258, 8.835, 16.644], [7.292, 1.156, 8.102], [0.82, 5.943, 10.149], [5.41, 6.345, 5.966], [3.919, 7.112, 9.831], [6.736, 7.254, 5.656], [7.856, 7.426, 13.962], [0.376, 8.959, 7.707], [8.032, 5.595, 7.957], [9.531, 3.603, 8.517], [0.558, 3.048, 8.539], [3.46, 4.846, 8.538], [6.916, 9.828, 6.255], [7.13, 4.05, 11.618], [8.343, 2.018, 10.448], [0.179, 8.973, 6.108], [4.008, 6.889, 5.272], [3.392, 2.081, 8.56], [5.607, 4.732, 5.642], [0.779, 4.512, 10.912], [7.649, 8.38, 6.447], [3.836, 6.4, 8.415], [9.908, 4.815, 6.137], [5.872, 1.86, 5.992], [7.73, 9.024, 14.077], [5.21, 6.528, 7.564], [0.716, 8.632, 10.292], [8.487, 3.146, 11.619], [7.77, 8.082, 8.057], [4.426, 7.273, 11.379], [9.011, 7.125, 10.122], [9.162, 8.438, 5.809], [3.307, 0.58, 7.937], [7.839, 6.756, 9.063], [6.676, 9.554, 15.24], [9.733, 4.204, 11.34], [0.934, 4.253, 6.031], [1.658, 4.509, 12.246], [4.21, 3.451, 8.823], [8.18, 0.714, 9.486], [5.15, 0.596, 11.659], [0.68, 9.705, 9.091], [6.232, 9.897, 11.513], [0.987, 2.714, 5.409], [4.9, 3.747, 10.299], [1.383, 4.032, 7.56], [1.86, 5.415, 5.398], [4.829, 0.07, 7.686], [1.201, 3.219, 9.988], [9.338, 9.346, 14.367], [2.594, 0.757, 6.482], [7.766, 3.491, 6.478], [7.25, 9.862, 12.774], [0.278, 0.039, 5.602], [2.464, 6.873, 5.868], [5.532, 8.451, 11.357], [0.528, 1.597, 7.791], [0.009, 7.242, 10.781], [1.073, 1.298, 6.261], [4.646, 6.93, 19.846], [3.848, 1.529, 18.491], [0.628, 1.795, 16.829], [2.359, 8.639, 23.308], [0.889, 8.642, 21.914], [1.307, 1.372, 12.366], [8.86, 8.65, 21.707], [2.361, 1.637, 23.307], [8.528, 8.997, 19.468], [7.608, 0.38, 19.318], [5.042, 9.394, 17.522], [1.214, 10.39, 23.728], [9.501, 7.201, 16.326], [2.36, 5.135, 23.305], [10.277, 3.388, 22.192], [0.434, 5.172, 14.53], [7.614, 5.14, 23.292], [3.658, 6.888, 23.678], [5.023, 6.889, 22.202], [2.674, 2.234, 19.763], [3.657, 10.388, 23.683], [7.616, 2.996, 19.419], [9.215, 2.081, 17.412], [3.321, 5.368, 14.584], [8.86, 1.639, 21.71], [4.946, 3.254, 20.076], [0.892, 5.138, 21.909], [5.021, 10.389, 22.204], [4.463, 5.067, 19.039], [6.478, 4.982, 18.438], [4.986, 10.378, 20.13], [1.401, 6.465, 17.733], [3.606, 8.643, 21.722], [6.207, 2.12, 17.271], [10.033, 8.676, 18.396], [2.526, 4.179, 19.49], [2.386, 8.869, 18.433], [6.136, 8.64, 21.908], [5.024, 3.388, 22.201], [7.847, 6.627, 17.206], [0.964, 1.665, 18.909], [6.138, 1.637, 21.915], [3.785, 5.196, 17.244], [10.279, 6.889, 22.19], [4.105, 8.806, 19.192], [8.911, 6.892, 23.66], [6.468, 10.387, 23.726], [7.613, 8.64, 23.293], [8.864, 5.141, 21.707], [5.847, 1.562, 19.126], [1.213, 3.389, 23.728], [8.909, 10.392, 23.67], [3.61, 1.636, 21.721], [0.778, 2.264, 14.934], [7.612, 3.451, 17.295], [9.961, 10.406, 20.202], [7.615, 1.638, 23.298], [10.275, 10.392, 22.195], [3.658, 3.385, 23.677], [1.966, 5.383, 16.172], [9.308, 1.678, 19.515], [6.138, 5.14, 21.907], [6.468, 3.393, 23.723], [1.216, 6.886, 23.723], [1.431, 7.404, 15.178], [8.908, 3.391, 23.663], [0.915, 8.451, 17.076], [3.61, 5.135, 21.721], [8.267, 5.126, 19.791], [0.892, 1.64, 21.913], [6.47, 6.891, 23.721], [10.13, 6.36, 20.095], [0.908, 10.366, 16.448], [7.206, 10.15, 10.22], [5.77, 2.429, 14.051], [9.082, 4.958, 17.983], [6.074, 7.234, 16.38], [0.686, 5.044, 18.947], [7.332, 4.896, 15.907], [1.185, 3.82, 17.124], [0.126, 0.152, 13.504], [3.214, 0.889, 12.063], [8.918, 2.608, 13.064], [5.329, 5.192, 15.18], [2.049, 6.353, 13.355], [7.733, 7.02, 19.345], [9.83, 7.089, 14.401], [10.042, 3.547, 20.121], [3.194, 7.574, 12.336], [0.275, 3.426, 13.53]]}, "structure_after_r2SCAN": {"cell_angstrom": [10.5, 10.5, 29.0], "elements": "O O Si O Si O Si O O O O Si O Si O O Si O O O O O O Si O O O O Si O O O Si Si Si O O Si O O Si O Si O O Si Si O O Si O Si Si O Si Si O O O O O O O O O O O Si O O Si Si O O Hf Hf O O O Hf Hf O O O O Hf Hf O Hf O Hf Hf O O O O O O O Hf Hf O O O O O O O O O Hf Hf O O O Hf Hf O O Hf O Hf O O O O Hf O Hf Hf O Hf Hf O O O O O Hf O Hf O O O O O Hg O O Sc O O Hg Hg O Hg Sc O Sc O O Sc", "tags": "000011001110110101010000001100001000010110110011101011110100011001001010111221221112122122212111212211112111122112121222212221112221122212121221111111111111111111", "positions_angstrom": [[2.664, 7.051, 7.488], [5.564, 3.476, 7.96], [6.219, 0.589, 6.99], [2.446, 10.055, 8.9], [5.933, 4.906, 10.869], [9.726, 0.046, 9.381], [6.163, 3.412, 6.459], [1.375, 8.033, 5.455], [7.526, 8.6, 17.486], [6.599, 6.056, 9.891], [0.086, 7.054, 12.381], [8.824, 4.387, 7.277], [5.078, 5.851, 11.875], [6.149, 8.747, 16.619], [7.292, 1.156, 8.102], [0.76, 5.864, 10.165], [5.41, 6.345, 5.966], [3.892, 7.104, 9.84], [6.736, 7.254, 5.656], [7.696, 7.277, 13.863], [0.376, 8.959, 7.707], [8.032, 5.595, 7.957], [9.531, 3.603, 8.517], [0.558, 3.048, 8.539], [3.46, 4.846, 8.538], [6.916, 9.828, 6.255], [7.118, 4.077, 11.597], [8.301, 1.999, 10.408], [0.179, 8.973, 6.108], [4.008, 6.889, 5.272], [3.392, 2.081, 8.56], [5.607, 4.732, 5.642], [0.767, 4.441, 10.938], [7.649, 8.38, 6.447], [3.836, 6.4, 8.415], [9.908, 4.815, 6.137], [5.872, 1.86, 5.992], [7.667, 8.869, 14.035], [5.21, 6.528, 7.564], [0.703, 8.581, 10.289], [8.404, 3.102, 11.577], [7.77, 8.082, 8.057], [4.362, 7.261, 11.398], [8.983, 7.1, 10.128], [9.162, 8.438, 5.809], [3.307, 0.58, 7.937], [7.819, 6.756, 9.051], [6.63, 9.453, 15.206], [9.75, 4.048, 11.445], [0.934, 4.253, 6.031], [1.647, 4.42, 12.262], [4.21, 3.451, 8.823], [8.163, 0.675, 9.468], [5.17, 0.617, 11.806], [0.684, 9.679, 9.097], [6.192, 9.888, 11.521], [0.987, 2.714, 5.409], [4.892, 3.753, 10.302], [1.383, 4.032, 7.56], [1.86, 5.415, 5.398], [4.829, 0.07, 7.686], [1.191, 3.175, 9.994], [9.286, 9.127, 14.295], [2.594, 0.757, 6.482], [7.766, 3.491, 6.478], [7.243, 9.802, 12.765], [0.278, 0.039, 5.602], [2.464, 6.873, 5.868], [5.429, 8.48, 11.388], [0.528, 1.597, 7.791], [-0.019, 7.194, 10.772], [1.073, 1.298, 6.261], [4.294, 6.678, 19.795], [3.412, 1.27, 18.304], [0.209, 1.524, 16.805], [1.927, 8.403, 23.226], [0.457, 8.406, 21.832], [1.259, 1.24, 12.377], [8.428, 8.414, 21.625], [1.929, 1.402, 23.225], [8.182, 8.732, 19.468], [7.19, 0.096, 19.262], [4.999, 9.338, 17.581], [0.782, 10.155, 23.646], [9.262, 6.969, 16.248], [1.928, 4.9, 23.223], [9.845, 3.153, 22.11], [0.248, 4.949, 14.456], [7.182, 4.905, 23.21], [3.226, 6.652, 23.596], [4.591, 6.654, 22.12], [2.327, 1.936, 19.683], [3.225, 10.153, 23.601], [7.15, 2.707, 19.286], [8.801, 1.868, 17.336], [3.113, 5.161, 14.562], [8.428, 1.404, 21.628], [4.507, 2.933, 19.964], [0.46, 4.902, 21.827], [4.589, 10.154, 22.122], [4.045, 4.795, 19.035], [6.057, 4.713, 18.38], [4.495, 10.185, 20.056], [1.026, 6.122, 17.719], [3.174, 8.408, 21.64], [5.831, 1.852, 17.085], [9.804, 8.011, 18.666], [2.115, 3.881, 19.424], [2.196, 8.527, 18.211], [5.704, 8.405, 21.826], [4.592, 3.153, 22.12], [7.598, 6.435, 17.15], [0.538, 1.512, 18.87], [5.706, 1.402, 21.833], [3.452, 4.937, 17.222], [9.847, 6.654, 22.108], [3.844, 8.541, 19.102], [8.479, 6.657, 23.578], [6.036, 10.152, 23.644], [7.181, 8.405, 23.212], [8.432, 4.906, 21.625], [5.415, 1.244, 18.944], [0.781, 3.154, 23.646], [8.477, 10.157, 23.588], [3.178, 1.401, 21.639], [0.43, 1.927, 14.887], [7.191, 3.231, 17.198], [9.575, 10.152, 20.066], [7.183, 1.403, 23.216], [9.843, 10.157, 22.113], [3.226, 3.149, 23.596], [1.691, 5.135, 16.149], [8.855, 1.433, 19.45], [5.706, 4.905, 21.826], [6.036, 3.157, 23.641], [0.784, 6.651, 23.641], [1.219, 7.179, 15.207], [8.476, 3.155, 23.581], [0.56, 8.101, 17.083], [3.178, 4.9, 21.639], [7.78, 4.822, 19.715], [0.46, 1.405, 21.831], [6.038, 6.656, 23.639], [9.76, 6.106, 19.986], [0.346, 10.054, 16.654], [7.151, 10.147, 10.224], [6.795, 1.68, 14.315], [8.649, 4.71, 17.915], [5.86, 7.174, 16.334], [0.293, 4.614, 18.812], [6.979, 4.735, 15.82], [0.807, 3.566, 17.012], [0.062, -0.086, 13.382], [3.187, 0.813, 12.075], [8.73, 2.469, 13.034], [5.056, 5.066, 15.133], [1.954, 6.265, 13.354], [7.348, 6.768, 19.264], [9.647, 6.829, 14.319], [9.532, 3.34, 20.032], [3.119, 7.498, 12.362], [0.223, 3.204, 13.487]]}, "run_times": ["melt and quench of 2 cells with the learned potential PET-MAD, 64 runs (162 atoms): 2,800 to 8,957 s each on 4 vCPUs (AMD EPYC, Intel Xeon).", "r²SCAN relaxation, 122 runs (162 atoms): 133 to 1,452 s each on 16 vCPUs (AMD EPYC, Intel Xeon).", "HSE06 single point, 2 runs (162 atoms): 422 to 810 s each on 16 vCPUs (AMD EPYC, Intel Xeon)."]}